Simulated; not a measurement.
{"formula": "EuCuSb", "space_group": "P6_3/mmc", "property": "electric field gradients and quadrupole couplings", "method": {"name": "r²SCAN", "program": "dft", "known_error": "In our tests on 74 crystals, none a known magnet or with a U, 83 quadrupole couplings lay typically 10% from the measured ones, but small ones can be far off, and in four salts with nearly degenerate d orbitals Fe's Mössbauer splittings were mostly 1.6 to 3 times too large."}, "notes": ["The gradients are for atoms at rest. Vzz is the tensor's principal value of largest size. A coupling is the size of eQVzz/h, for the isotope's tabulated quadrupole moment Q (Stone, IAEA, INDC(NDS)-0833, 2021).", "Spin–orbit coupling is left out, which can move the gradients at and beside Eu and Sb. In our tests it moved some heavy elements' by next to nothing, and Bi's in Bi₂Se₃ by over half.", "We haven't compared a gradient at Eu with measurement, so the known error doesn't cover it.", "The gradients are those of the magnetic state, whose order, uneven filling of the orbitals or slight distortion can give a site a gradient or an asymmetry that the structure's symmetry forbids. Where it makes a site's atoms differ, the largest is given. An NQR line leaves out the hyperfine field of that order, which would split it.", "The remaining notes are on the crystal's structure and ground state.", "r²SCAN puts Eu's filled 4f levels too high, which narrows the gap of a compound of divalent Eu or closes it, and its volume can be 5% too small.", "r²SCAN can choose the wrong magnetic order in a metal."], "caution": "Some of these results are doubtful; see the notes after them.", "structure": {"cell": {"a": 4.464, "c": 8.569}, "sites": [["Eu", "2a", 0, 0, 0], ["Cu", "2c", "1/3", "2/3", 0.25], ["Sb", "2d", "1/3", "2/3", 0.75]], "relaxed_in": "r²SCAN", "starting_structure": "a calculated one from the Materials Project"}, "values": {"sites": {"Eu": {"Vzz_1e21_V_per_m2": -1.42, "asymmetry": 0.0, "isotope": "151Eu", "quadrupole_coupling_size_MHz": 31.1, "highest_NQR_line_MHz": 9.32}, "Cu": {"Vzz_1e21_V_per_m2": 6.7, "asymmetry": 0.0, "Vzz_axis": "along c", "isotope": "63Cu", "quadrupole_coupling_size_MHz": 35.6, "highest_NQR_line_MHz": 17.8}, "Sb": {"Vzz_1e21_V_per_m2": -7.74, "asymmetry": 0.0, "isotope": "121Sb", "quadrupole_coupling_size_MHz": 102, "highest_NQR_line_MHz": 30.5}}}, "ground_state": {"method": "r²SCAN", "program": "dft", "energy_above_hull_meV_per_atom": 0, "magnetic_order": "ferromagnetic"}, "notes_on_the_results": {"notes": ["By Löwdin's projections, Cu's d orbitals hold 9.78 electrons, and dxy + dx²−y² − (dxz + dyz)/2 − dz² is −0.04, with z along the axis of Vzz. These counts move charge from anions to cations, so they compare only between sites with like neighbours, and to about 0.03 electron. A positive imbalance makes Vzz more positive, but uneven p orbitals, which aren't counted, often outweigh it.", "At Eu and Sb, a coarser mesh of k-points may change the gradient by up to a quarter, or by 0.04 × 10²¹ V/m² where it is small.", "The remaining notes are on the crystal's structure and ground state.", "Spin–orbit coupling takes the ground state's density of states at the Fermi level from 0.26 to 0.55 per eV per atom. So large a change may come from a sharp peak, and is then unreliable."]}, "run_times": {"this_property": ["r²SCAN single point with electric field gradients, 2 runs (6 atoms, spin-polarised): 28 s (1,568 k-points) and 50 s (3,240 k-points) on 16 vCPUs (AMD EPYC).", "r²SCAN single point (6 atoms, 726 k-points, spin-polarised): 58 s on 4 vCPUs (AMD EPYC).", "Together these used 25 vCPU-minutes."]}}